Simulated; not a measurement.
{"formula": "SrPt2In7", "space_group": "I4/mmm", "property": "optical response and colour of a metal", "method": {"name": "r²SCAN", "program": "dft", "known_error": "In our tests on 21 metals, its reflectance near 633 nm missed the measured one by 4 percentage points in the median, but by 19 to 28 in copper, TiN and AuAl₂, and in an earlier test by 38 in VN."}, "notes": ["The spectrum is that of independent particles, without local fields or spin–orbit coupling. The free electrons' damping isn't calculated, but taken as 0.1 eV. The transitions between bands are smeared by 0.1 eV, and their lifetimes, which would smooth peaks and dips, are left out.", "A reflectance is a flat surface's at normal incidence, and the colour is that of its mirror reflection in daylight. They and ε are means over polarisations. The film is free-standing and has that mean ε, and the sunlight is AM1.5G. The sphere is far smaller than the wavelength, and a value for a range is a mean over photon energy. The dip is the lowest clear local minimum from 390 to 750 nm, and its place is only rough.", "The lowest plasmon is taken as the first energy at which ε₁ rises through zero with an ε₂ under 2, or under 5 if that zero is sharp. The strongest peak of energy loss can lie far higher. Over 8 eV ε₁ often grazes zero, so the plasmon can be many eV wide, and another zero could have counted. Its energy hasn't been tested against measurement."], "values": {"unscreened_plasma_energy_of_free_electrons_eV": 5.66, "least_unscreened_plasma_energy_over_polarisations_eV": 4.74, "polarisation_of_plasmon_and_onset": "across c", "lowest_plasmon_eV": 12.11, "interband_onset_eV": null, "reflectance_percent": {"450 nm": 67, "550 nm": 65, "633 nm": 64, "650 nm": 64}, "permittivity_at_633_nm": {"ε1": -9.3, "ε2": 20}, "dip_in_reflectance": {"wavelength_nm": 670, "reflectance_percent": 64}, "interband_ε2": {"0.5 eV": 105, "0.75 eV": 51, "1 eV": 31, "1.25 eV": 21, "1.5 eV": 15, "2 eV": 19, "3 eV": 9.5, "5 eV": 3.9}, "plasmonic_quality_−ε1/ε2_at_633_nm": 0.46, "colour_CIELAB": {"L*": 84, "a*": 1, "b*": -2, "C*": 2}, "sunlight_absorbed_by_an_opaque_piece_percent": 27, "daylight_through_a_10_nm_film_percent": 22, "width_of_hyperbolic_range_eV": 0.0, "absorption_of_a_small_sphere_in_water_um2_per_um3": {"400 to 700 nm": 15, "700 to 1350 nm": 4.3}, "mean_interband_ε2_from_800_to_2500_nm": 38}, "structure": {"cell": {"a": 4.599, "c": 23.272}, "sites": [["Sr", "2a", 0, 0, 0], ["Pt", "4e", 0, 0, 0.3166], ["In", "2b", 0, 0, 0.5], ["In", "4d", 0, 0.5, 0.25], ["In", "8g", 0, 0.5, 0.1133]], "relaxed_in": "r²SCAN", "starting_structure": "a calculated one from the Alexandria database"}, "ground_state": {"method": "r²SCAN", "program": "dft", "energy_above_hull_meV_per_atom": 102, "magnetic_order": "none"}, "notes_on_the_results": {"notes": ["The free electrons' plasma energy is 5.66 eV (6.1 across c and 4.7 along c). The plasmon is given for light polarised across c, where the crystal conducts best. With the transitions between bands, the lowest plasmon lies at 12.11 eV, where that polarisation's ε₁ rises through zero and ε₂, with the free electrons' part, is 0.70.", "For light polarised across c, the ε₂ of the transitions between bands is already over 1 at 0.3 eV, the lowest energy that is looked at, so no onset is given. A clear window, in which it stays under 1 just above the plasmon, is looked for only where the plasmon lies under 5 eV.", "At 633 nm, depending on the polarisation, it reflects 63% across c and 65% along c, a contrast of 2 points.", "Between 0.5 and 5 eV, a small sphere of it in water absorbs with its most prominent peak at 4.56 eV, where its cross-section for each volume is 134 μm² per μm³ and ε is −2.8 + 3.4i for the polarisation that absorbs most. The sphere's plasmon needs ε₁ near −3.5 and a small ε₂."]}, "run_times": {"this_property": ["r²SCAN single point with independent-particle optics (10 atoms, 256 k-points, 128-point k-mesh for the optics, 156 bands, k·p interpolation between the k-points): 65 s on 4 vCPUs (AMD EPYC)."]}}